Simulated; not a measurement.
{"film": "amorphous In–Zn oxide (In:Zn = 1:3)", "defect": "one added H", "series": "Added H atoms in amorphous In–Zn oxide (In:Zn = 1:3), from site to site", "method": "Plane-wave PAW DFT in our DFT code, at the one k-point (¼, ¼, ¼) and at the film's own fixed lattice. r²SCAN found the structures, with the middle of a smooth cutoff at 330 eV in the searches and then at 540 eV. HSE06, DD-PBE0 and HISS are single points at those structures, at 510 eV. DD-PBE0 has 1/ε∞ = 0.252 of exact exchange, by the film's calculated ε∞, and HISS is a double range-separated hybrid. An even number of electrons was relaxed without spin, and then tested for a lower magnetic state in r²SCAN, but in the hybrids only at saddles with a narrow gap. \"HSE06, relaxed\" is no single point, but has each structure converged again in HSE06. At each charge DFT relaxed starting structures about the site, and for a full shell that stayed there a learned potential proposed more. The lowest form at the site was taken, which needn't be the lowest in the cell. Where hops were searched, it then settled, step by step, into any lower minimum that it reaches with its electrons kept, either over less than 0.2 eV or, if that minimum is no hop away, by a way no higher than its lowest hop. Values are for the settled form unless they say otherwise. H was searched throughout one sphere, of radius 3.5 Å about an O, so its forms lie at different places. At +1 it's a hydroxyl. At −1 it was searched as H⁻ on metal, and separately as a hydroxyl beside two electrons that metals trap within 4.2 Å of the H, and a level takes the lower of those in each method unless it says otherwise. That second search mostly began by drawing two metals together as the O between them made way. It had no learned potential, hops or settling, so how fast its form arises is unknown, and charge 0 wasn't started from it. A formation energy has the Fermi level at the conduction edge, counts O from ½O₂ and H from ½H₂ at rest, and has Kumagai and Oba's correction for a charge's images. A level (q/q′) is the Fermi level at which those charges tie. Levels are counted from the same method's conduction edge in the perfect cell, with its atoms at rest, so a negative one is in the gap and a positive one in the band. That edge is at Γ, from a 2×2×2 mesh. Electrons that spread over more than a quarter of the atoms are the band's, and give no value. Atoms' shares and charges, lengths and harmonic wavenumbers are r²SCAN's. A free energy adds the ideal gas and three modes for each atom that comes or goes, and no other change in the film's vibrations or edges. To see whether the glass itself had relaxed, each full shell's form was undone, with any missing O put back in the best of up to 25 holes. A form one hop away wasn't, and may include such a gain. It's the end of one of the lowest few hops, and others may end lower. In, Ga and Zn count as bonded to O within 2.65, 2.35 and 2.5 Å, and to H within 2.45, 2.2 and 2.25. A bond to O is broken or made if it passes that by 0.15 Å on both sides. Coordinates are in Å from the O, the vacant site, the H or the middle of two H.", "film's_making": "The film is modelled by 7 cubic, periodic and stoichiometric cells of 153 atoms, with no surface and no hydrogen of their own. A learned potential cooled each from a melt, at 30 K/ps from 1,900 to 700 K, at no pressure. Most compositions were cooled more slowly, but those like this one then tend to crystallise. 3 more of this film's cells were dropped for beginning to crystallise. r²SCAN relaxed the cells to zero pressure, though a cube keeps a shear stress of about 1 GPa, and aged them: it put a vacancy (neutral, and +2) or a proton at each O, or a hydride beside each metal atom, relaxed, undid that and relaxed again, and kept any form that was over 0.04 eV lower with no O–O or metal–metal bond. A wider search can still find lower ones. A sputtered or ALD film isn't made so, and its structure may differ.", "known_errors": "At 34 sites r²SCAN's search was repeated with twice the effort and another seed. Of their 60 forms, 49 kept their energy within 0.05 eV. Seven came out lower, by up to 0.4 eV (about 30% of r²SCAN's gap), and four higher, by up to 0.75. Forms in five compositions were relaxed again in cells eight times as large, in r²SCAN at the lower cutoff and with no new search. Some bare vacancies then gave their electrons to the band, and fell by 0.4 to 1.5 eV (30% of r²SCAN's gap or more), so the small cell can hold forms that a film wouldn't. They were all three neutral ones whose filled level lay within 0.3 eV of the conduction edge, three of 13 from there to 0.7, and seven of nine at +1 within 0.6, but none of 13 deeper forms. With electrons kept at the defect, 39 levels moved by 0.05 eV (root mean square; 4% of that gap), and 81 formation energies by 0.06, but 20 others, in which more than five atoms move over 0.5 Å, by 0.18 (15%). At the same structures, 16 r²SCAN levels differed in VASP by 0.04 eV, and 40 formation energies by 0.07 (root mean squares; 3 and 5% of the gap). From each method's conduction edge, 29 levels lay on average 0.57 eV higher in r²SCAN than in the RPA with G₀W₀'s edge, and 0.40 higher in HSE06 (19 and 14% of G₀W₀'s gap). DD-PBE0's and HISS's differed from the RPA's by 2 and 5% of it (root mean squares), though their gaps are 17% wider. Those tests were made before the hydroxyl was searched at −1. With about twice the starts its energy stayed within 0.05 eV at 17 of 24 sites, fell at six, by up to 0.3 eV (about 25% of r²SCAN's gap), and rose at one, by 0.4. A site then also starts from the whole cell's other minima, which lowered about one in eight, by a median of 0.3 eV and up to 1.2. Others may be missed by as much. In cells eight times as large, 20 forms with two electrons trapped beside one H were relaxed again too. Five of the nine whose filled level lay over r²SCAN's conduction edge or within 0.3 eV of it gave them to the band, but none of 11 deeper ones. With their electrons kept, their levels moved by 0.05 eV (root mean square; 3% of r²SCAN's gap). With the hydroxyl, 13 r²SCAN levels differed in VASP by 0.02 eV (2% of the gap), and 11 lay on average 0.57 eV over the RPA's, HSE06's 0.36 over, DD-PBE0's 0.04 under and HISS's 0.06 over (19, 12, 1 and 2% of G₀W₀'s gap). The correction for images puts its whole charge at the H, which by a model of two point charges lowers its level by about 0.02 eV.", "lab_check": "We found no measured thermodynamic level or formation energy of this defect in an amorphous film, so those and their trends with composition are unchecked. r²SCAN and HSE06 make H a shallow donor in crystalline ZnO, In₂O₃ and β-Ga₂O₃, as H or muonium is observed to be, while DD-PBE0 and HISS put its (+1/−1) level 0.3 eV under β-Ga₂O₃'s conduction edge. In dense amorphous InGaZnO₄ each method makes the lowest H⁺ stabler than the lowest H⁻ up to the conduction edge, in all eight cells, and in HSE06 no neutral atom was stable at any of 58 sites, as measured carriers and muons imply. A hydroxyl beside two trapped electrons, which was searched after that check, is stabler than the cell's lowest H⁺ at the edge in one of them in DD-PBE0 and HISS, and in none in r²SCAN or HSE06. With no bar set, H⁻'s filled level there (at the 50 or so sites where it stood out from the valence band) was on average 27% shallower in HSE06 than a measured state that grows with H but may be OH's, and 3 to 6% deeper in HISS and DD-PBE0. Five of hydrogen's harmonic wavenumbers in crystalline ZnO and In₂O₃ were 5.3% from measured ones in r²SCAN (root mean square, with the stretches' anharmonicity taken out), which just misses our bar of 5%. HSE06's gap of amorphous InGaZnO₄ is 21% under measured ones, and DD-PBE0's and HISS's are 8 to 9% over.", "cell": {"atoms": "In18 Zn54 O81", "side_Å": 12.42, "film's_density_g/cm³": 6.03}, "site": "cell 7, site 129, an O that was chosen at random, apart from its cell's others", "cell's_gap_eV": {"r²SCAN": 0.84, "HSE06": 1.93, "DD-PBE0": 2.64, "HISS": 2.81, "HSE06, relaxed": 1.99}, "calculated_static_permittivity_in_the_correction": 13.3, "charges": [{"charge": "+1", "starting_structures": "60, of which 14 went to another place or bonding", "hydrogen_is": "a hydroxyl", "hydrogen": [{"nearest_O_Å": 0.971, "next_O_Å": 2.02, "between_those_O_Å": 2.91, "nearest_O's_metals": "Zn at 2.01 Å (4 O), Zn at 2.01 Å (5 O), Zn at 2.04 Å (4 O)", "Bader_charge_e": 0.57}], "from_the_chosen_site_Å": 2.13, "film's_change": {"furthest_move": "Zn by 0.78 Å", "move_over_0.5_Å": "2 Zn and 1 O", "bonds_broken": "2 Zn–O", "bonds_made": "1 In–O and 2 Zn–O"}, "atoms_within_3.5_Å_xyz": "H 0.00 0.00 0.00; O 0.17 -0.32 -0.90; O 0.65 0.89 1.70; Zn -0.81 -0.51 1.95; Zn 1.36 1.22 -1.39; O -0.22 -2.23 1.10; Zn 0.73 -2.25 -0.81; Zn -1.39 -0.86 -2.09; Zn 2.36 -0.11 1.40; O 0.41 2.80 -0.69; O -2.54 0.19 1.43; O 2.90 0.67 -0.38; Zn -1.29 2.58 -1.55; O -1.69 0.97 -2.63; In 0.48 3.02 1.41", "H's_wavenumbers_cm⁻¹": [3591, 921, 706], "formation_energy_eV": {"r²SCAN": -0.92, "HSE06": -0.76, "DD-PBE0": -0.46, "HISS": -0.55, "HSE06, relaxed": -0.73}, "of_which_the_images'_correction_in_r²SCAN_eV": 0.08, "to_add_for_a_free_energy_eV": {"for its H, against 0.05 bar of H₂": {"100 °C": 0.44}}}, {"charge": "0", "searched_without": "any start from the hydroxyl beside trapped electrons, which with one electron may be a form too, and the lowest", "starting_structures": "2, of which 1 gave electrons to the conduction band", "hydrogen_is": "H on metal", "hydrogen": [{"nearest_O_Å": 2.138, "its_metals": "Zn at 1.68 Å (4 O), Zn at 2.00 Å (5 O), Zn at 2.24 Å (4 O)", "Bader_charge_e": -0.16}], "from_the_chosen_site_Å": 2.93, "film's_change": {"furthest_move": "Zn by 0.19 Å"}, "formation_energy_eV": {"r²SCAN": 2.17, "HSE06": 2.47, "DD-PBE0": 2.47, "HISS": 2.61}}, {"charge": "−1", "searched_as": "H⁻ on metal", "starting_structures": "45, of which 11 went to another place or bonding and 12 gave electrons to the conduction band", "hydrogen_is": "H on metal", "hydrogen": [{"nearest_O_Å": 2.14, "its_metals": "Zn at 1.55 Å (3 O), Zn at 1.83 Å (4 O), Zn at 2.13 Å (4 O)", "Bader_charge_e": -0.43}], "from_the_chosen_site_Å": 2.82, "film's_change": {"furthest_move": "O by 0.92 Å", "move_over_0.5_Å": "1 O", "bonds_broken": "1 Zn–O", "bonds_made": "1 Zn–O"}, "atoms_within_3.5_Å_xyz": "H 0.00 0.00 0.00; Zn 0.09 0.67 1.39; Zn 1.41 0.10 -1.16; Zn -1.47 -1.22 -0.96; O 0.39 -1.55 -1.43; O -2.26 0.58 -0.97; O 0.97 2.06 -1.22; Zn -1.02 2.00 -1.51; O 0.19 -0.99 2.53; O -1.49 1.87 1.58; O -2.46 -1.36 0.95; O 1.71 1.76 1.79; Zn -2.87 0.63 0.97; Zn 1.19 -2.87 -0.18; Zn -0.92 -2.39 1.80; O 3.16 0.13 -0.18; Zn 1.40 3.14 0.34", "H's_wavenumbers_cm⁻¹": [1946, 842, 542], "highest_filled_Kohn–Sham_level_with_over_8%_on_H,_where_near_or_over_the_valence_edge_eV": {"r²SCAN": -0.37, "HSE06": -1.31, "DD-PBE0": -2.01, "HISS": -2.07, "HSE06, relaxed": -1.37}, "formation_energy_eV": {"r²SCAN": 1.97, "HSE06": 1.85, "DD-PBE0": 1.54, "HISS": 1.55, "HSE06, relaxed": 1.81}, "of_which_the_images'_correction_in_r²SCAN_eV": 0.11, "a_lower_form_one_hop_away": {"hop": "H moves among the metals", "barrier_in_r²SCAN_eV": 1.15, "formation_energy_eV": {"r²SCAN": 1.59, "HSE06": 1.42, "DD-PBE0": 1.11, "HISS": 0.99, "HSE06, relaxed": 1.38}}, "to_add_for_a_free_energy_eV": {"for its H, against 0.05 bar of H₂": {"100 °C": 0.32, "250 °C": 0.44}}}, {"charge": "−1", "searched_as": "a hydroxyl beside two trapped electrons", "starting_structures": "97, of which 77 gave electrons to the conduction band, 8 went to another place or bonding and 1 trapped their charge elsewhere in the film", "hydrogen_is": "a hydroxyl", "hydrogen": [{"nearest_O_Å": 1.0, "next_O_Å": 1.59, "between_those_O_Å": 2.59, "nearest_O's_metals": "Zn at 1.97 Å (5 O), Zn at 2.00 Å (4 O), Zn at 2.02 Å (4 O)", "Bader_charge_e": 0.61}], "trapped_electrons": {"of_the_highest_filled_level": "Zn with 3 O has 13% (and gains 0.45 e), Zn with 3 O has 12% (and gains 0.41 e), Zn with 3 O has 11% (and gains 0.33 e)", "closest_of_those_metals": "Zn–Zn at 2.49 Å, against 3.14 in the perfect film"}, "from_the_chosen_site_Å": 3.26, "film's_change": {"furthest_move": "O by 1.58 Å", "move_over_0.5_Å": "1 O and 2 Zn", "bonds_broken": "6 Zn–O", "bonds_made": "1 In–O and 5 Zn–O"}, "atoms_within_3.5_Å_xyz": "H 0.00 0.00 0.00; O -0.93 0.11 0.35; O 1.54 -0.06 -0.42; Zn 1.31 -1.17 1.38; Zn -1.07 2.10 0.20; Zn 0.90 0.46 -2.28; Zn -2.11 -1.13 -0.74; O -0.31 1.89 -1.63; Zn -1.46 -0.49 2.15; Zn 2.05 1.73 0.41; O -0.85 -2.25 -1.63; O 2.24 0.46 2.10; O 0.45 3.04 0.97; O 0.08 -1.50 2.87; O 1.70 -2.73 0.35; Zn 2.92 -1.49 -0.65", "H's_wavenumbers_cm⁻¹": [2946, 1165, 1034], "trapped_electrons'_Kohn–Sham_level_eV": {"r²SCAN": -0.14, "HSE06": -0.79, "DD-PBE0": -1.47, "HISS": -1.31, "HSE06, relaxed": -0.85}, "formation_energy_eV": {"r²SCAN": 1.85, "HSE06": 1.75, "DD-PBE0": 1.44, "HISS": 1.57, "HSE06, relaxed": 1.71}, "of_which_the_images'_correction_in_r²SCAN_eV": 0.1, "to_add_for_a_free_energy_eV": {"for its H, against 0.05 bar of H₂": {"100 °C": 0.44}}, "relaxed_at_+1,_in_r²SCAN_at_the_lower_cutoff": {"over_the_form_given_at_+1_eV": 0.44, "film's_furthest_atom_from_its_first_place_Å": 0.73}}], "level_(+1/−1)_from_the_conduction_edge_eV": {"r²SCAN": 1.38, "HSE06": 1.26, "DD-PBE0": 0.95, "HISS": 1.05, "HSE06, relaxed": 1.22}, "that_level_with_each_form_at_−1_eV": {"searched as H⁻ on metal": {"r²SCAN": 1.45, "HSE06": 1.31, "DD-PBE0": 1.0, "HISS": 1.05, "HSE06, relaxed": 1.27}, "searched as a hydroxyl beside two trapped electrons": {"r²SCAN": 1.38, "HSE06": 1.26, "DD-PBE0": 0.95, "HISS": 1.06, "HSE06, relaxed": 1.22}}, "that_level_with_the_lower_forms_one_hop_away_eV": {"r²SCAN": 1.26, "HSE06": 1.09, "DD-PBE0": 0.78, "HISS": 0.77, "HSE06, relaxed": 1.06}, "stable_charge_at_the_conduction_edge,_before_any_hop": {"r²SCAN": "+1", "HSE06": "+1", "DD-PBE0": "+1", "HISS": "+1", "HSE06, relaxed": "+1"}, "those_methods_agree_on_it": true, "notes": ["At charge 0, in relaxed HSE06, the electrons lie in the conduction band, so there is no value.", "At charge 0, the program warns of gap_may_close in relaxed HSE06.", "At charge 0, relaxing in HSE06 led to another structure, with a move of 2.0 Å, so that has no value.", "In the second form at −1, in r²SCAN, the highest filled level lies over the conduction edge or within 0.3 eV of it, so in a larger cell the band may take its electrons."], "note_on_the_runs": "A run of rough relaxations has up to four, with the time of all and the steps of the longest.", "run_times": ["rough r²SCAN relaxations of a search, in our DFT code, 33 runs (153 to 154 atoms): 43 to 518 s each on 8 vCPUs (AMD EPYC, Intel Xeon).", "relaxations with a learned potential, and not DFT, 2 runs (154 atoms): 7 to 9 s each on one shared H100.", "r²SCAN relaxation and single point, in our DFT code, 6 runs (153 to 154 atoms): 145 to 513 s each on 8 vCPUs (AMD EPYC, Intel Xeon).", "single points in HSE06, DD-PBE0, HISS, with the search for lower states, in our DFT code, 4 runs (153 to 154 atoms): 33 to 77 s each on one H200.", "HSE06 relaxation and single point, in our DFT code, 4 runs (153 to 154 atoms): 17 to 68 s each on one H200.", "r²SCAN force constants by finite differences, in our DFT code, 3 runs (154 atoms): 149 to 560 s each on 8 vCPUs (AMD EPYC, Intel Xeon).", "the molecule H₂ in each method, in our DFT code (2 atoms): 55 s on one H200.", "rough r²SCAN relaxations of a search, in our DFT code, 27 runs (153 to 154 atoms): 144 to 1,969 s each on 4 vCPUs (AMD EPYC, Intel Xeon).", "single points in HSE06, DD-PBE0, HISS, with the search for lower states, in our DFT code (154 atoms): 1,949 s on 16 vCPUs (Intel Xeon).", "HSE06 relaxation and single point, in our DFT code (154 atoms): 1,177 s on 16 vCPUs (Intel Xeon).", "rough r²SCAN relaxations of a search, in our DFT code (153 atoms): 7 s on one H200.", "r²SCAN relaxation and single point, in our DFT code (153 atoms): 12 s on one H200.", "single points in r²SCAN, HSE06, DD-PBE0, HISS, with the search for lower states, in our DFT code (153 atoms): 113 s on one H200.", "single points in HSE06, with the search for lower states, in our DFT code (153 atoms): 38 s on one H200."]}